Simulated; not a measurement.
{"formula": "VSe2", "space_group": "P6_3/mmc", "property": "magnetocrystalline anisotropy and orbital moments", "method": {"name": "r²SCAN with spin–orbit coupling, in the projected form, by second variation, summed by tetrahedra", "program": "dft", "known_error": "On 20 ferromagnetic metals in our tests, given their measured structures and orders, it had the measured easy direction for 16 and the anisotropy constant within a factor of two for 10, but another order can reverse its sign. r²SCAN has no unique form for spins that can tilt. On 60 random magnets with small cells, in the DFT code but with smearing, older PAW data and coarser k-meshes, the spin–orbit part in its multicollinear form, which we trust less, differed from the projected form's by a median of 21%, and had the other sign for 6. In the projected form, second variation came within 10% of self-consistent runs for 56 of the 58 of those that had both."}, "notes": ["The anisotropy is for 0 K, and includes the dipolar energy. We haven't tested the orbital moments against measurements.", "The remaining notes are on the crystal's structure and ground state.", "Without a U, r²SCAN+rVV10 can turn an insulating sulfide or selenide with moments into a metal, as r²SCAN did GaV₄S₈ in our tests, though most such metals had no gap in HSE06 either.", "r²SCAN+rVV10 can give a metal moments that are too large, or that the real one lacks, and can choose the wrong order."], "caution": "The crystal's structure or ground state is in some doubt; see the notes after the results.", "values": {"anisotropy_constant_MJ_per_m3": -0.98, "anisotropy_energy_meV_per_magnetic_atom": -0.38, "easy_plane_at_right_angles_to": "c", "direction_is_clear_of_the_k_point_error": true, "orbital_moments_μB": {"spins along c": {"V1": -0.025, "V2": -0.011, "Se1": 0.004, "Se2": 0.004}, "spins along a": {"V1": -0.017, "V2": 0.005, "Se1": 0.008, "Se2": 0.005}}}, "structure": {"cell": {"a": 3.37, "c": 25.029}, "sites": [["V", "2a", 0, 0, 0], ["V", "2b", 0, 0, 0.25], ["Se", "4f", "1/3", "2/3", 0.0618], ["Se", "4f", "1/3", "2/3", 0.6873]], "relaxed_in": "r²SCAN+rVV10", "starting_structure": "a calculated one from the Alexandria database"}, "ground_state": {"method": "r²SCAN+rVV10", "program": "dft", "energy_above_hull_meV_per_atom": 10, "magnetic_order": "ferrimagnetic", "kind_of_order_is_decided_in_this_method": false}, "notes_on_the_results": {"notes": ["In the calculated order, spins are parallel out to 5.84 Å, and opposed in all of the V1–V2 pairs at 6.26 Å and in none of the V1–V1 pairs at 6.74 Å. An element's sites are numbered as they come in the structure. The real crystal's pattern can be another.", "Spin–orbit coupling is added to the collinear state by second variation. In r²SCAN the spin moments within atomic spheres are V1 1.20, V2 −1.09, Se1 −0.12, Se2 0.09 μB.", "The spins lie in the plane at right angles to c. Along c they cost 0.377 meV per magnetic atom more, so K = −0.98 MJ/m³, to within about 0.04 from the k-points and how they are summed.", "In meV per magnetic atom, the energy along a less that along c is made of −0.380 from spin–orbit coupling in second variation with smearing, +0.021 from removing the smearing and −0.018 from the dipolar fields between the atoms (without a sample's shape). Half the change in each element's spin–orbit energy is V −0.042, Se −0.291. That splits what two elements cause together equally between them, and would add up to the first part if second order were exact.", "Orbital moments are means over a site's atoms, projected on orthogonalised (Löwdin) atomic orbitals, in second variation, and positive where parallel to the atom's spin.", "The dipolar part is summed over the spin density of the run without spin–orbit coupling. It leaves out each atom's field on itself, taking an atom to be all the points that lie nearest to it.", "In its projected form, r²SCAN sees the spin density only along the direction that is being tested, so a tilt of the spins away from that direction has no exchange field.", "The finest k-mesh has 1,936 points. The directions' energies are summed on it by tetrahedra, which have no smearing but converge more slowly with the k-mesh. The density, the spin and orbital moments and the elements' shares have a Gaussian smearing of 0.1 eV. The PAW data and the cutoff, of 495 eV, are the defaults of the DFT code.", "The remaining notes are on the crystal's structure and ground state.", "The magnetic order is undecided, since the lowest states are too close to rank with confidence."]}, "run_times": {"this_property": ["r²SCAN single point (12 atoms, 242 k-points, spin-polarised): 39 s on 4 vCPUs (Intel Xeon).", "NumPy and SciPy, dipolar sum over the spin density: 10 s on 4 vCPUs (Intel Xeon).", "r²SCAN single point with force-theorem magnetic anisotropy, continued from the converged state, 2 runs (12 atoms, 242 k-points, spin-polarised): 73 s and 3.3 min (1,936-point k-mesh for the non-self-consistent bands) on 4 vCPUs (Intel Xeon).", "Together these used 21 vCPU-minutes."]}}